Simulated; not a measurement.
{"formula": "CrRh3Pt12", "space_group": "P4/mmm", "property": "plasma frequency and Fermi velocity", "method": {"name": "r²SCAN", "program": "The DFT code and BoltzTraP2 26.3.1", "known_error": "In our tests on 28 metals, its plasma frequencies missed the measured ones by 13% in the median and were mostly too high, most of all in the magnets Fe and FeSn, at 1.7 and 2.6 times the measured."}, "notes": ["The sums over the Fermi surface are at 300 K, without spin–orbit coupling. The plasma frequency is Drude's, unscreened. All electrons are taken to have one mean free path λ, which isn't calculated. Correlations that make electrons heavier are left out.", "These are the figures of the magnetic order that is given, and can change much with that order.", "The remaining notes are on the crystal's structure and ground state.", "r²SCAN puts the magnetic metals Cr, Fe and Co too low in energy beside many of their compounds, so one that has been made can seem unstable, most of all where that element is among its competing phases.", "r²SCAN can give a metal moments that are too large, or that the real one lacks, and can choose the wrong order."], "caution": "Some of these results are doubtful; see the notes after them.", "values": {"plasma_frequency_eV": 5.47, "rms_fermi_velocity_1e5_m_per_s": 3.57, "resistivity_times_mean_free_path_1e-16_ohm_m2": 6.76, "lowest_plasma_frequency_eV": 4.64, "highest_plasma_frequency_eV": 5.84, "resistivity_times_mean_free_path_along_best_axis_1e-16_ohm_m2": 6.03, "resistivity_times_mean_free_path_along_worst_axis_1e-16_ohm_m2": 8.93, "spin_polarisation_of_current_percent": -23}, "structure": {"cell": {"a": 3.901, "c": 15.679}, "sites": [["Cr", "1a", 0, 0, 0], ["Rh", "1b", 0, 0, 0.5], ["Rh", "2g", 0, 0, 0.2509], ["Pt", "1c", 0.5, 0.5, 0], ["Pt", "1d", 0.5, 0.5, 0.5], ["Pt", "2h", 0.5, 0.5, 0.2491], ["Pt", "4i", 0, 0.5, 0.1237], ["Pt", "4i", 0, 0.5, 0.3751]], "relaxed_in": "r²SCAN", "starting_structure": "a calculated one from the Alexandria database"}, "ground_state": {"method": "r²SCAN", "program": "dft", "energy_above_hull_meV_per_atom": 11, "magnetic_order": "ferrimagnetic"}, "notes_on_the_results": {"notes": ["The plasma frequency is 5.84 eV in the ab plane and 4.64 along c, with a root mean square of 5.47.", "The resistivity times λ is 6.03 × 10⁻¹⁶ Ω m² in the ab plane and 8.93 along c, with a harmonic mean of 6.76.", "The mean plasma frequency is 3.40 eV for the majority spin and 4.29 eV for the minority spin, which add in squares. In these sums the two spins have 0.56 and 0.78 states per eV and atom, with root-mean-square velocities of 3.44 and 3.66 × 10⁵ m/s. With one relaxation time, the current's spin polarisation is 23%, in favour of the minority spin.", "A check of the slopes at some points suggests that the interpolation makes the plasma frequency about 4% too low.", "The remaining notes are on the crystal's structure and ground state.", "The ground state leaves out spin–orbit coupling, which is strong on Rh, and can change or remove the moments, and with them the order and any gap."]}, "run_times": {"this_property": ["r²SCAN single point with band energies, 76 runs (16 atoms, 864 k-points, spin-polarised): from 42 s (bands at 98 k-points) to 4.0 min (bands at 282 k-points) on 16 vCPUs, summing to 1.8 h.", "BoltzTraP2, band interpolation and Boltzmann transport, 5 runs (16 atoms): from 7 s (41 bands, 44 irreducible k-points) to 33 s (41 bands, 1,467 irreducible k-points) on 4 vCPUs (AMD EPYC), summing to 75 s.", "BoltzTraP2, band interpolation and Boltzmann transport, 2 runs (16 atoms, 42 bands): 1.7 min (3,900 irreducible k-points) and 11 min (10,710 irreducible k-points) on 32 vCPUs (AMD EPYC).", "Together these used 35 vCPU-hours."]}}